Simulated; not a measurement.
{"formula": "Sb", "space_group": "R-3m", "property": "Bader charges", "method": {"name": "r²SCAN+rVV10, with Bader's analysis of the density", "program": "our DFT code", "known_error": "In our tests on over 100 crystals, our DFT code's and VASP's mean charges of an element differed by 0.01 e in the median, and by about 0.3 e at most, in perchlorates, where our DFT code's match a calculation with all the electrons."}, "notes": ["A Bader charge is not an oxidation state: in a salt it's usually smaller, and in an alloy it also counts how the atoms share the space.", "Our own script averages the atoms' charges, and gives any maximum of the density on a bond between two like atoms of a non-metal or metalloid to those atoms.", "Electrons between the atoms, as in an electride, count as an atom's unless the density has a maximum there.", "The values leave out spin–orbit coupling."], "values": {"mean_charges_e": {"Sb": 0.0}, "mean_basin_volumes_Å3": {"Sb": 30.7}}, "structure": {"cell": {"a": 4.328, "c": 11.342}, "sites": [["Sb", "6c", 0, 0, 0.2333]], "relaxed_in": "r²SCAN+rVV10", "starting_structure": "a measured one from the Crystallography Open Database"}, "ground_state": {"method": "r²SCAN+rVV10", "program": "our DFT code", "energy_above_hull_meV_per_atom": 0, "magnetic_order": "none"}, "run_times": {"this_property": ["Our DFT code, r²SCAN+rVV10 single point with Bader charges (2 atoms, 15×15×15 k-mesh): 6 s on 4 vCPUs (AMD EPYC)."]}}